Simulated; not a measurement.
{"material": "amorphous Nb₀.₆Ta₀.₄O₂.₅ on Ge", "family": "amorphous insulators on silicon, germanium and other cubic channels", "design": {"channel": "Ge", "host": "Nb", "guest": "Ta", "share": 0.4, "nitrogen": 0}, "what": "one cell of amorphous Nb₀.₆Ta₀.₄O₂.₅", "formula": "Nb17Ta11O70", "method": "Quenched from the melt with the learned potential PET-MAD, which also gave the vibrations, and relaxed with its cell in r²SCAN (our DFT code). The gap with vibrations is from one snapshot, so its difference from the gap at rest is noisy. A gap is at Γ. It passes over one filled level for every 20 anions, and up to as many empty ones that are spread over fewer than ten atoms. The number of empty levels that are passed over is 0 in r²SCAN, 0 in HSE06, and in dielectric-dependent PBE0 0 at rest and 3 in the snapshot. So those four gaps may not all end on the same level. With no empty level passed over in each, and the same filled ones, the gaps would be 3.43, 4.45, 5.31 and 5.02 eV. Our DFT code is version 0.2.0, and VASP is version 6.6.1, in our patched build r10. PET-MAD gives forces in two ways, as the gradient of its energy and by a quicker direct prediction, which needn't agree with it. This cell was quenched with the gradient, and the glasses in the method's own check against measurements with the direct forces. The optical permittivity is from r²SCAN in VASP.", "check_against_measurements": {"summary": "This method failed its check, against internal photoemission from one group on 12 channels and photoemission from seven groups on silicon. Between channels, a change in the insulator's conduction edge over the channel's valence edge was 0.68 eV off (root mean square), where 0.5 was allowed and predicting no change gives 0.70. A change of insulator was 0.69 eV off for electrons, against 0.64, and 0.87 for holes, against 0.92. Without silica, both were about twice as far off as predicting no change. Against internal photoemission, the conduction edges of insulators other than silica lay 0.5 eV too low on silicon, on average, and 0.5 eV too high on germanium. Barriers for holes were 0.7 eV too high on average, and Al₂O₃'s and HfO₂'s on silicon 0.9 to 2.3 eV too high. Nine of the alloy channels weren't compared, SiGe among them. The channel's gap, which the barrier for electrons subtracts, is unchecked, as are the density, the permittivity and the bonds.", "properties": {}}, "caveats": ["By our own rule, a cell is partly crystallised if its cations' strongest Bragg peak is over half a perfect crystal's. Glassy ones have 0.15 to 0.4 of it, and some lie between.", "The hybrid's gaps of these glasses can miss those of real films by about 2 eV either way. Silica's is 9.9 eV against a measured 8.9 (Afanas'ev and Stesmans, 2000)."], "quench_ps": 13.8, "partly_crystallised": false, "density_g_cm3": 4.837, "optical_permittivity_zz": 3.828, "gap_ev": {"r2scan": 3.43, "hse06": 4.445, "dielectric_dependent_pbe0": 5.31, "dielectric_dependent_pbe0_with_vibrations": 5.297}, "cations": {"Nb": {"anions_around": 5.294, "median_bond_angstrom": 1.932}, "Ta": {"anions_around": 5.545, "median_bond_angstrom": 1.96}}, "largest_force_left_ev_angstrom": 0.043, "structure_from_learned_potential": {"lattice_angstrom": [[11.749, 0.0, 0.0], [0.0, 11.749, 0.0], [0.0, 0.0, 11.749]], "sites_fractional": [["O", 0.6073, 0.9649, 0.3949], ["O", 0.2838, 0.0874, 0.311], ["O", 0.2333, 0.5342, 0.7401], ["O", 0.5455, 0.9336, 0.1522], ["Ta", 0.6199, 0.5797, 0.259], ["O", 0.0068, 0.1019, 0.5287], ["O", 0.5667, 0.7789, 0.9599], ["Ta", 0.774, 0.5063, 0.0283], ["O", 0.2171, 0.4281, 0.9439], ["O", 0.6844, 0.0043, 0.6151], ["Nb", 0.5906, 0.8557, 0.2814], ["O", 0.0069, 0.747, 0.7674], ["O", 0.4737, 0.5261, 0.3153], ["O", 0.9768, 0.4026, 0.8243], ["O", 0.9682, 0.8094, 0.5234], ["Nb", 0.9052, 0.9145, 0.257], ["Nb", 0.3386, 0.4826, 0.8608], ["Ta", 0.1485, 0.1216, 0.9073], ["O", 0.2071, 0.0532, 0.0355], ["Nb", 0.4322, 0.708, 0.6679], ["O", 0.9189, 0.431, 0.0546], ["O", 0.0916, 0.9379, 0.6489], ["O", 0.3422, 0.7425, 0.0281], ["Nb", 0.1697, 0.5032, 0.594], ["O", 0.9023, 0.2745, 0.6634], ["O", 0.4274, 0.0009, 0.5249], ["O", 0.848, 0.6458, 0.972], ["O", 0.0876, 0.254, 0.976], ["O", 0.5169, 0.7089, 0.1921], ["O", 0.4088, 0.8638, 0.3301], ["O", 0.1988, 0.8939, 0.4616], ["O", 0.7852, 0.7626, 0.6671], ["Nb", 0.9106, 0.6119, 0.3096], ["O", 0.7259, 0.947, 0.0154], ["O", 0.871, 0.5424, 0.6893], ["O", 0.2443, 0.5409, 0.4587], ["O", 0.7549, 0.4759, 0.874], ["O", 0.0116, 0.0468, 0.8853], ["O", 0.078, 0.3765, 0.5717], ["O", 0.8273, 0.1497, 0.9722], ["Ta", 0.0359, 0.9457, 0.4801], ["Nb", 0.3496, 0.2504, 0.6773], ["Nb", 0.2681, 0.9259, 0.3215], ["O", 0.4821, 0.1801, 0.6453], ["O", 0.2857, 0.7821, 0.6858], ["O", 0.263, 0.1799, 0.5449], ["O", 0.7014, 0.3514, 0.0541], ["O", 0.862, 0.6144, 0.4663], ["Nb", 0.1574, 0.8493, 0.7544], ["Ta", 0.9091, 0.6783, 0.6071], ["O", 0.0687, 0.9502, 0.3163], ["O", 0.5745, 0.1275, 0.9847], ["O", 0.4368, 0.6138, 0.5429], ["O", 0.2237, 0.967, 0.8388], ["O", 0.437, 0.6164, 0.7916], ["O", 0.4011, 0.9475, 0.9741], ["O", 0.0905, 0.2541, 0.3838], ["Ta", 0.3977, 0.4745, 0.4469], ["Nb", 0.9878, 0.7115, 0.9268], ["O", 0.9545, 0.8449, 0.0085], ["O", 0.4272, 0.5267, 0.9873], ["O", 0.0238, 0.5212, 0.2973], ["Nb", 0.8184, 0.3973, 0.738], ["O", 0.881, 0.97, 0.4015], ["O", 0.7468, 0.8684, 0.2387], ["O", 0.5929, 0.9535, 0.8274], ["O", 0.7221, 0.3983, 0.6087], ["Nb", 0.5654, 0.9596, 0.9873], ["O", 0.6488, 0.7019, 0.3517], ["O", 0.9555, 0.7569, 0.257], ["O", 0.612, 0.1998, 0.4407], ["O", 0.2303, 0.876, 0.1695], ["O", 0.9126, 0.0163, 0.1356], ["O", 0.8421, 0.2927, 0.4411], ["Ta", 0.0484, 0.4136, 0.9585], ["O", 0.527, 0.3993, 0.5039], ["Nb", 0.2406, 0.2182, 0.3958], ["O", 0.1513, 0.7925, 0.9231], ["Ta", 0.484, 0.6738, 0.0371], ["O", 0.0666, 0.5827, 0.9722], ["O", 0.8207, 0.9343, 0.8192], ["O", 0.7099, 0.2771, 0.8069], ["O", 0.6238, 0.5633, 0.0867], ["O", 0.3333, 0.3416, 0.3627], ["Ta", 0.6988, 0.8915, 0.7239], ["Nb", 0.259, 0.8885, 0.0113], ["Ta", 0.6949, 0.229, 0.9548], ["Nb", 0.6753, 0.3444, 0.464], ["O", 0.3211, 0.3882, 0.5919], ["Nb", 0.5606, 0.0617, 0.5211], ["O", 0.4049, 0.354, 0.8017], ["O", 0.6777, 0.4445, 0.341], ["O", 0.241, 0.1898, 0.7854], ["O", 0.5611, 0.7954, 0.6735], ["Nb", 0.9727, 0.2562, 0.5203], ["O", 0.792, 0.5685, 0.2037], ["Ta", 0.8759, 0.9872, 0.9718], ["O", 0.0681, 0.6212, 0.595]]}, "structure_after_r2scan": {"lattice_angstrom": [[11.601, -0.02, 0.189], [-0.02, 11.712, -0.011], [0.189, -0.011, 11.853]], "sites_fractional": [["O", 0.5721, 0.9507, 0.4167], ["O", 0.2798, 0.0877, 0.2638], ["O", 0.2755, 0.5609, 0.7279], ["O", 0.5299, 0.9357, 0.1596], ["Ta", 0.6037, 0.5879, 0.244], ["O", 0.9973, 0.1059, 0.5492], ["O", 0.5627, 0.7812, 0.9641], ["Ta", 0.7635, 0.5062, 0.0236], ["O", 0.202, 0.4191, 0.8976], ["O", 0.6736, 0.0009, 0.6093], ["Nb", 0.5532, 0.8572, 0.2903], ["O", 0.0119, 0.7486, 0.7585], ["O", 0.4831, 0.5056, 0.3165], ["O", 0.9643, 0.389, 0.8371], ["O", 0.9624, 0.8211, 0.5309], ["Nb", 0.8815, 0.9043, 0.2629], ["Nb", 0.3454, 0.4761, 0.8596], ["Ta", 0.1445, 0.1247, 0.9111], ["O", 0.1994, 0.0478, 0.0309], ["Nb", 0.4392, 0.6846, 0.6863], ["O", 0.9073, 0.4346, 0.0573], ["O", 0.1108, 0.9274, 0.6332], ["O", 0.3339, 0.7386, 0.0254], ["Nb", 0.1873, 0.5126, 0.5977], ["O", 0.9049, 0.287, 0.6615], ["O", 0.4348, 0.1249, 0.4323], ["O", 0.8464, 0.6422, 0.9599], ["O", 0.0869, 0.2533, 0.9931], ["O", 0.5002, 0.7034, 0.18], ["O", 0.3801, 0.858, 0.3314], ["O", 0.2003, 0.0115, 0.4468], ["O", 0.7845, 0.7634, 0.6762], ["Nb", 0.8707, 0.5943, 0.3205], ["O", 0.7229, 0.9357, 0.0199], ["O", 0.8859, 0.5468, 0.7038], ["O", 0.266, 0.5425, 0.4631], ["O", 0.7372, 0.4796, 0.8707], ["O", 0.0058, 0.055, 0.8816], ["O", 0.0982, 0.3809, 0.5854], ["O", 0.825, 0.1417, 0.9902], ["Ta", 0.036, 0.9577, 0.4819], ["Nb", 0.3557, 0.2416, 0.6828], ["Nb", 0.2447, 0.9349, 0.2982], ["O", 0.4856, 0.1544, 0.645], ["O", 0.3061, 0.7835, 0.6795], ["O", 0.2651, 0.1826, 0.5689], ["O", 0.6958, 0.3496, 0.0539], ["O", 0.8593, 0.6156, 0.483], ["Nb", 0.1683, 0.8431, 0.7447], ["Ta", 0.9135, 0.686, 0.6134], ["O", 0.0821, 0.8886, 0.3351], ["O", 0.5732, 0.1221, 0.9919], ["O", 0.4616, 0.589, 0.566], ["O", 0.2172, 0.9653, 0.8345], ["O", 0.4576, 0.6198, 0.8328], ["O", 0.3959, 0.9431, 0.972], ["O", 0.1155, 0.2358, 0.4022], ["Ta", 0.4086, 0.4496, 0.4539], ["Nb", 0.9896, 0.7027, 0.9157], ["O", 0.9625, 0.8403, 0.9879], ["O", 0.394, 0.5102, 0.0035], ["O", 0.9881, 0.5105, 0.2953], ["Nb", 0.8195, 0.4037, 0.7421], ["O", 0.8995, 0.9937, 0.3922], ["O", 0.725, 0.8917, 0.2575], ["O", 0.5889, 0.9603, 0.8304], ["O", 0.7272, 0.4152, 0.6091], ["Nb", 0.5635, 0.953, 0.9904], ["O", 0.627, 0.7101, 0.3412], ["O", 0.9129, 0.7434, 0.2704], ["O", 0.6729, 0.1962, 0.4483], ["O", 0.2115, 0.8744, 0.1535], ["O", 0.9174, 0.9868, 0.1339], ["O", 0.8724, 0.3161, 0.4412], ["Ta", 0.042, 0.4084, 0.9628], ["O", 0.5452, 0.3717, 0.4907], ["Nb", 0.2649, 0.1789, 0.4042], ["O", 0.1619, 0.7756, 0.9041], ["Ta", 0.4715, 0.663, 0.0191], ["O", 0.0669, 0.5767, 0.9717], ["O", 0.8146, 0.9412, 0.819], ["O", 0.721, 0.2714, 0.8135], ["O", 0.6036, 0.5559, 0.073], ["O", 0.3365, 0.3259, 0.3805], ["Ta", 0.6908, 0.8959, 0.7208], ["Nb", 0.251, 0.8843, 0.998], ["Ta", 0.6953, 0.2235, 0.9598], ["Nb", 0.7078, 0.3617, 0.4645], ["O", 0.3379, 0.3855, 0.6012], ["Nb", 0.5659, 0.0911, 0.5044], ["O", 0.422, 0.3512, 0.8023], ["O", 0.7122, 0.4806, 0.3565], ["O", 0.2486, 0.1917, 0.7988], ["O", 0.5578, 0.788, 0.6841], ["Nb", 0.9936, 0.263, 0.526], ["O", 0.7691, 0.5794, 0.1849], ["Ta", 0.8735, 0.981, 0.9669], ["O", 0.0799, 0.6255, 0.5924]]}, "run_times": ["r²SCAN and HSE06 on the channel's crystal in our DFT code (8 atoms): 44 s on 16 vCPUs (Intel Xeon).", "melt and quench of the insulator on the channel with PET-MAD, 10 runs (223 atoms): 529 to 1,405 s each on 16 vCPUs (AMD EPYC, Intel Xeon).", "r²SCAN relaxation of the stack in our DFT code, 10 runs (223 atoms): 254 to 591 s each on 16 vCPUs (AMD EPYC, Intel Xeon).", "melt, quench and vibrations of the glass with PET-MAD, on its energy's gradient, 6 runs (98 atoms): 3,064 to 4,422 s each on 4 vCPUs (AMD EPYC).", "r²SCAN relaxation of the glass in our DFT code, 6 runs (98 atoms): 240 to 503 s each on 16 vCPUs (AMD EPYC, Intel Xeon).", "levels of the glass in our DFT code, once with HSE06 and twice with dielectric-dependent PBE0, 6 runs (98 atoms): 241 to 470 s each on 16 vCPUs (AMD EPYC, Intel Xeon)."]}